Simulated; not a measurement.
{"property": "hyperfine couplings of a paramagnetic defect, as ESR and ENDOR would see them", "host": "silicon", "formula": "Si", "defect": "Be on a site of Si", "symbol": "Be_Si", "charge": -1, "spin_S": "1/2", "method": "Every coupling is calculated by DFT, and not measured, in the plane-wave PAW program VASP 6.6.1 (a patched build), with the tensors as in Szász, Hornos, Marsman and Gali (Phys. Rev. B 88, 075202). Each is under its method's name: the screened hybrid HSE06; DD-PBE0, an unscreened hybrid with a share of 1/ε∞ = 0.089 of exact exchange (with ε∞ from HSE06 in our DFT code); the meta-GGA r²SCAN; or the GGA PBEsol. With less exact exchange a trapped carrier tends to spread further. The cell has 216 sites, on r²SCAN's lattice from our DFT code, with the Γ point alone, a cutoff of 400 eV and the PAW files Be_sv and Si_GW. The starting structure and the spin came from an earlier search over sites, shapes and spins, in r²SCAN and HSE06 in our DFT code. That state was first relaxed more tightly in HSE06 in that program. HSE06 relaxed it at that spin, aiming at forces under 0.05 eV/Å. Each method was then made self-consistent at that one structure and spin, from HSE06's orbitals. To show the one k-point's error, which is probably smaller in the hybrids, PBEsol was also run on a 2×2×2 Monkhorst–Pack mesh. It leaves out the frozen core's polarisation at Si. The calculation is scalar-relativistic, with no spin–orbit coupling, and so has no g shift and no orbital term. It has no vibrations either. Nuclear spins, moments and abundances are from EasySpin's table, after Stone (IAEA INDC(NDS)-0658 and 0650).", "lab_check": "For nuclei other than transition-metal guests' own, the method passed its check against 73 measured couplings of 45 centres: HSE06's median error in a coupling's size was 7%, with 65 within 30%. DD-PBE0's was 7%, r²SCAN's 10% and PBEsol's 19%. HSE06's median error in 16 measured quadrupole couplings' sizes was 8%, and 58 of 71 centres had the point group of their source's model. Signs weren't checked, and many of the measured values were read from abstracts or from others' tables. Another 8 measured centres have no finished calculation.", "known_error": "In tests in HSE06 on a few centres, the largest coupling of the atom with the most spin changed by up to 7% in a cell twice as large (5 centres, in SiC, AlN, Si₃N₄ and HfO₂), by up to 3% with a higher cutoff and finer grids (9 centres), and by under 1% when relaxed further (10). In the first two of those tests, weaker couplings changed by up to 11% and 6%. All of those were at the Γ point. For five more centres in smaller cells of InGaZnO₄, In₂O₃ and ZnO, three of them at a mean-value point, the higher cutoff and finer grids changed none by over 4%. In narrower gaps the spin reaches further, and the errors are larger: for Se⁺ in Si, in PBEsol, 512 sites on a mesh changed the nearest Si's coupling by about 20%, and a weaker one by over a factor of two. Each PAW file was tested on a few small radicals or free ions, against all-electron X2C in PySCF in the same functional, with the coupling's operator by our own code. Each isotope below has VASP's error in a for the worst test with s-like spin, and for the worst with pure p or d spin, whose a comes from polarisation alone, where there was such a test. Those errors are percentages of the all-electron HSE06 value, and a positive one lies on the side away from zero. With p or d spin, much of r²SCAN's and PBEsol's difference from HSE06 in a is this error in the core's treatment, so b and the atoms' spins compare the functionals more fairly. The field gradients weren't tested in that way. Quadrupole couplings of B, Zn, Ga, Ge and In may be somewhat off. Searching 47 defects again, with three times the random moves, found a state that was over 0.1 eV lower at 5 of their 154 stable charges (3%), all in oxides.", "definitions": "Couplings are for H = S·A·I, with the state's whole spin S, and include the sign of the isotope's magnetic moment. The isotropic part a is the contact term. The axial part b is half of the dipolar principal value of largest size, so an axial tensor has a + 2b along its axis and a − b across it. At g = 2, 28.0 MHz splits a line by 1 mT. Vzz is the electric field gradient's principal value of largest size, and η is |Vxx − Vyy|/|Vzz|. In the methods other than HSE06, b and Vzz are from the principal values whose axes lie nearest to HSE06's. An atom's spin is the net spin, in electrons, of all the space that is nearer to it than to any other atom, so a vacancy's is shared among its neighbours. The parts by angular momentum are those within its PAW sphere, which misses much of a diffuse orbital and can take in some of a neighbour's. Places are in Å from the defect's middle. They and the axes are in the Cartesian frame of the primitive cell below. A small v is a vacancy.", "notes": ["In HSE06 16% of the net spin lies on the half of the cell's atoms that are furthest from the defect and from its main spins, so its couplings probably depend on the cell's size.", "In PBEsol on the mesh a level is partly filled, or a filled one lies above an empty one, so there the state isn't a gapped ground state at this spin.", "The quadrupole coupling of Be may be somewhat too large, through its PAW file.", "In r²SCAN the a of Be is a little rough. "], "structure_in_HSE06": {"in_words": "One Be lies on a 4-fold site of Si, with 4 Si at 2.21 to 2.34 Å.", "atoms_as_element_x_y_z_spin": ["Be 0.00 0.00 0.00 0.13", "Si 1.22 1.37 -1.22 0.02", "Si -1.37 -1.22 -1.22 0.02", "Si 1.22 -1.22 1.37 0.02", "Si -1.35 1.35 1.35 0.20"]}, "spin_on_all_atoms_by_element": {"HSE06": {"Be": 0.12, "Si": 0.88}, "DD-PBE0": {"Be": 0.1, "Si": 0.91}, "r²SCAN": {"Be": 0.1, "Si": 0.9}, "PBEsol": {"Be": 0.07, "Si": 0.93}, "PBEsol on the mesh": {"Be": 0.08, "Si": 0.92}}, "isotopes": {"⁹Be": {"I": "3/2", "γ/2π_MHz/T": -5.983, "Q_barn": 0.0529, "natural_abundance_percent": 100.0, "tests_on_radicals": {"with s-like spin": {"all_electron_a_in_HSE06_MHz": -180, "VASP's_error_percent": {"HSE06": 0, "r²SCAN": -8, "PBEsol": 1}}, "VASP's_error_in_b_in_HSE06_percent": -4}}, "²⁹Si": {"I": "1/2", "γ/2π_MHz/T": -8.465, "natural_abundance_percent": 4.6832, "tests_on_radicals": {"with s-like spin": {"all_electron_a_in_HSE06_MHz": -416, "VASP's_error_percent": {"HSE06": 1, "r²SCAN": -5, "PBEsol": 2}}, "with pure p spin": {"all_electron_a_in_HSE06_MHz": -145, "VASP's_error_percent": {"HSE06": 3, "r²SCAN": -15, "PBEsol": 8}}, "VASP's_error_in_b_in_HSE06_percent": -1}}}, "about_the_shells": "No symmetry was imposed on the runs. The approximate point group has those of the crystal's operations that keep the nearby atoms within 0.07 Å (0.2 Å in a flexible network, if its bonds match), and the main spins and their couplings within 15%, in HSE06 or on a mesh if one was run. Spins and tensors are averaged over it, since the supercell and its k-point often have less symmetry than the defect. Where they split like nuclei by more than that, the group found is too low. A shell is the nuclei of one element that lie about as far from the defect's middle and whose principal values match within about 5% of the largest, by symmetry or by chance. Its values are their mean, and its place, neighbours and axis are those of one of them. Only the defect's own atoms, those with the most spin and the most strongly coupled are given, and none that lies nearly as close to the defect's image in the next cell. The values are for one frozen structure, whose spin can be gathered on fewer atoms than ESR finds. A real centre that hops or tunnels between like distortions shows their average, and one on another of the host's sites may differ.", "approximate_point_group": "C3v", "shells": [{"nucleus": "⁹Be", "count": 1, "role": "the defect's own", "place_Å": "0.00 0.00 0.00", "from_the_nearest_atom_with_the_most_spin_Å": 2.34, "neighbours": "4 Si at 2.21 to 2.34 Å", "spin_on_each_atom": {"HSE06": 0.125, "DD-PBE0": 0.095, "r²SCAN": 0.096, "PBEsol": 0.072, "PBEsol on the mesh": 0.081}, "spin_in_its_sphere_in_HSE06": {"s": 0.002, "p": 0.046}, "isotropic_a_MHz": {"HSE06": -1.5, "DD-PBE0": -1.68, "r²SCAN": -1.81, "PBEsol": -1.22, "PBEsol on the mesh": -1.29}, "axial_b_MHz": {"HSE06": -1.85, "DD-PBE0": -1.39, "r²SCAN": -1.4, "PBEsol": -1.02, "PBEsol on the mesh": -0.78}, "principal_values_in_HSE06_MHz": [-5.2, 0.35, 0.35], "axis_of_b_in_HSE06": "0.58 -0.58 -0.58", "quadrupole_coupling_eQVzz/h_MHz": {"HSE06": 0.75, "DD-PBE0": 0.62, "r²SCAN": 0.61, "PBEsol": 0.52, "PBEsol on the mesh": 0.45}, "η_in_HSE06": 0.0}, {"nucleus": "²⁹Si", "count": 1, "role": "the one with the most spin in HSE06", "place_Å": "-1.35 1.35 1.35", "neighbours": "1 Be at 2.34 Å and 3 Si at 2.36 Å", "spin_on_each_atom": {"HSE06": 0.201, "DD-PBE0": 0.148, "r²SCAN": 0.153, "PBEsol": 0.111, "PBEsol on the mesh": 0.1}, "spin_in_its_sphere_in_HSE06": {"s": 0.013, "p": 0.088, "d": 0.001}, "isotropic_a_MHz": {"HSE06": -100, "DD-PBE0": -73.5, "r²SCAN": -87.7, "PBEsol": -61.8, "PBEsol on the mesh": -51.5}, "axial_b_MHz": {"HSE06": -29.1, "DD-PBE0": -21.3, "r²SCAN": -21.8, "PBEsol": -15.6, "PBEsol on the mesh": -13.4}, "principal_values_in_HSE06_MHz": [-158, -71.1, -71.1], "axis_of_b_in_HSE06": "0.58 -0.58 -0.58"}, {"nucleus": "²⁹Si", "count": 3, "place_Å": "2.64 -2.64 0.09", "from_the_nearest_atom_with_the_most_spin_Å": 5.78, "neighbours": "4 Si at 2.36 to 2.38 Å", "spin_on_each_atom": {"HSE06": 0.033, "DD-PBE0": 0.029, "r²SCAN": 0.03, "PBEsol": 0.025, "PBEsol on the mesh": 0.022}, "spin_in_its_sphere_in_HSE06": {"s": 0.002, "p": 0.015, "d": 0.001}, "isotropic_a_MHz": {"HSE06": -11.6, "DD-PBE0": -8.84, "r²SCAN": -13.1, "PBEsol": -8.06, "PBEsol on the mesh": -7.14}, "axial_b_MHz": {"HSE06": -4.96, "DD-PBE0": -4.37, "r²SCAN": -4.42, "PBEsol": -3.7, "PBEsol on the mesh": -2.89}, "principal_values_in_HSE06_MHz": [-21.5, -6.78, -6.49], "axis_of_b_in_HSE06": "0.60 -0.60 -0.53"}, {"nucleus": "²⁹Si", "count": 3, "place_Å": "-4.12 1.40 4.12", "from_the_nearest_atom_with_the_most_spin_Å": 3.91, "neighbours": "4 Si at 2.36 to 2.37 Å", "spin_on_each_atom": {"HSE06": 0.027, "DD-PBE0": 0.024, "r²SCAN": 0.024, "PBEsol": 0.021, "PBEsol on the mesh": 0.018}, "spin_in_its_sphere_in_HSE06": {"s": 0.001, "p": 0.013, "d": 0.001}, "isotropic_a_MHz": {"HSE06": -7.66, "DD-PBE0": -5.85, "r²SCAN": -9.57, "PBEsol": -5.64, "PBEsol on the mesh": -5.16}, "axial_b_MHz": {"HSE06": -4.31, "DD-PBE0": -3.73, "r²SCAN": -3.78, "PBEsol": -3.15, "PBEsol on the mesh": -2.53}, "principal_values_in_HSE06_MHz": [-16.3, -3.46, -3.22], "axis_of_b_in_HSE06": "0.61 -0.52 -0.61"}, {"nucleus": "²⁹Si", "count": 3, "place_Å": "1.22 1.37 -1.22", "from_the_nearest_atom_with_the_most_spin_Å": 3.64, "neighbours": "1 Be at 2.21 Å and 3 Si at 2.35 to 2.38 Å", "spin_on_each_atom": {"HSE06": 0.024, "DD-PBE0": 0.022, "r²SCAN": 0.021, "PBEsol": 0.02, "PBEsol on the mesh": 0.026}, "spin_in_its_sphere_in_HSE06": {"s": 0.001, "p": 0.009, "d": 0.002}, "isotropic_a_MHz": {"PBEsol": -3.63, "PBEsol on the mesh": -7.11}, "axial_b_MHz": {"HSE06": -3.21, "DD-PBE0": -2.82, "r²SCAN": -2.73, "PBEsol": -2.45, "PBEsol on the mesh": -2.6}, "principal_values_in_HSE06_MHz": [-11.9, -2.46, -2.12], "axis_of_b_in_HSE06": "0.70 0.13 -0.70"}, {"nucleus": "²⁹Si", "count": 3, "place_Å": "4.02 1.41 -4.02", "from_the_nearest_atom_with_the_most_spin_Å": 7.6, "neighbours": "4 Si at 2.36 Å", "spin_on_each_atom": {"HSE06": 0.009, "DD-PBE0": 0.009, "r²SCAN": 0.009, "PBEsol": 0.008, "PBEsol on the mesh": 0.009}, "spin_in_its_sphere_in_HSE06": {"p": 0.004, "d": 0.001}, "isotropic_a_MHz": {"HSE06": -2.02, "DD-PBE0": -1.41, "r²SCAN": -2.67, "PBEsol": -1.4, "PBEsol on the mesh": -1.64}, "axial_b_MHz": {"HSE06": -1.39, "DD-PBE0": -1.29, "r²SCAN": -1.29, "PBEsol": -1.18, "PBEsol on the mesh": -1.04}, "principal_values_in_HSE06_MHz": [-4.79, -0.73, -0.52], "axis_of_b_in_HSE06": "0.70 0.18 -0.70"}], "agreement_between_methods": {"about": "Each is against HSE06. The overlap is 1 − Σ|s − s′|/Σ(|s| + |s′|) over all atoms, and is 1 where their spins are the same. The counts and the mean are over the shells above that have a principal value of 5 MHz or more in HSE06, and the mean is of the changes' sizes, in the principal value whose axis lies nearest to that of HSE06's largest.", "DD-PBE0": {"overlap_of_the_atoms'_spins": 0.88, "shells_with_the_same_sign_of_a": "5 of 5", "same_strongest_shell": true, "mean_change_in_the_largest_principal_value_percent": 19}, "r²SCAN": {"overlap_of_the_atoms'_spins": 0.88, "shells_with_the_same_sign_of_a": "5 of 5", "same_strongest_shell": true, "mean_change_in_the_largest_principal_value_percent": 8}, "PBEsol": {"overlap_of_the_atoms'_spins": 0.78, "shells_with_the_same_sign_of_a": "5 of 5", "same_strongest_shell": true, "mean_change_in_the_largest_principal_value_percent": 32}}, "host_crystal": {"space_group": "Fd-3m", "primitive_cell_Å": ["0.0000 2.7221 -2.7221", "-2.7221 -2.7221 0.0000", "0.0000 2.7221 2.7221"], "supercell_matrix": [[-3, -6, -3], [-3, 0, 3], [-3, 0, -3]], "nearest_image_Å": 16.3}, "run_times": ["a rough start in PBEsol or PBEsol+U, an HSE06 relaxation, and the couplings in HSE06 and then in the three other methods, and in PBEsol on a mesh, in VASP (216 atoms): 12,550 s on 32 vCPUs (Intel Xeon)."]}